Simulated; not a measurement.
{"film": "amorphous In–Ga–Zn oxide (In:Ga:Zn = 2:1:3)", "defect": "an oxygen vacancy", "method": "Plane-wave PAW DFT in VASP 6.6.1, with the potentials In_d, Ga_d_GW, Zn, O and H, at 450 eV, in a periodic amorphous cell of about 72 metal atoms, made self-consistent at the one k-point (¼, ¼, ¼). Each run begins with a rough one in PBEsol, which in a charged cell gives a BRMIX warning, as it starts from neutral atoms. Every run is a single point at a structure that r²SCAN relaxed in our DFT code, in a cell that a learned potential had quenched. A defect's structure is a minimum from a search about one site. It needn't be the lowest there, nor its charge the stable one. The cell has one defect for about 100 O, and a uniform background cancels any charge. Its O are matched to the perfect film's by the least movement, which also names any vacant site, and a distance from the defect is from the nearest of that site and its H. The O K edge is the absorption of X-rays by one O's 1s electron, in the dipole approximation, as the mean of three polarisations. The cell is made self-consistent, without spin, with a whole 1s electron or half of one taken from that O and from the cell, in the meta-GGA r²SCAN or LAK. With that density held, the empty levels are found at four special k-points. A line's energy is its level, plus the cost in total energy of the whole hole in the same functional, plus one constant for each method, which puts crystalline ZnO's highest peak at 537.6 eV, the median of seven published spectra, which span 1.1 eV. Lines are Gaussians, 1 eV wide at half height, and there are no vibrations or excitations of a second electron. Everything is for 528 to 548 eV. The edge is where the cross-section first reaches 0.25 Mb, the mean energy is weighted by it, and a peak is a maximum that stands out by 3% of the highest. An initial-state shift is the depth of r²SCAN's 1s level with no hole, less the mean in the perfect cell. For that, the levels of the half of the atoms that lie furthest from the defect are aligned with the perfect cell's. The O is the hydroxyl's, or at a vacancy the one within 4 Å whose level the vacancy changes most, up or down. It's compared with the O at the same site of the perfect film. A film's spectrum would be the mean over all its O. The initial-state shifts aren't corrected for the charged defect's periodic images or background. In, Ga and Zn count as bonded to O within 2.65, 2.35 and 2.5 Å, and to H within 2.45, 2.2 and 2.25, and H to O within 1.3.", "film's_making": "The film is modelled by 7 cubic, periodic and stoichiometric cells of 162 atoms, with no surface and no hydrogen of their own. A learned potential cooled each from a melt, at 10 K/ps from 1,900 to 700 K, at no pressure. 3 more of this film's cells were dropped for beginning to crystallise. r²SCAN relaxed the cells to zero pressure, though a cube keeps a shear stress of about 1 GPa, and aged them: it put a vacancy (neutral, and +2) or a proton at each O, or a hydride beside each metal atom, relaxed, undid that and relaxed again, and kept any form that was over 0.04 eV lower with no O–O or metal–metal bond. A wider search can still find lower ones. A sputtered or ALD film isn't made so, and its structure may differ.", "known_errors": "At three sites in r²SCAN with a whole hole, a 3×3×3 mesh in place of the four k-points changed the cross-section by 1% on average, and moved the edge and peaks by at most 0.1 eV, though a faint peak can come or go. No larger cell was tried, and no second code has repeated a spectrum.", "lab_check": "Six measured peaks of crystalline β-Ga₂O₃, In₂O₃ and Mg(OH)₂ were compared with our nearest ones. On the scale that we had fixed beforehand, from the highest peaks of ZnO and MgO, r²SCAN's with a whole hole were 1.0 eV off on average, or 30% of the peaks' spacing, which misses our bar of 15%. That matched different peaks of MgO, so after seeing the spectra we set the scale here on ZnO alone. On it the miss is 0.5 eV (15%) with a whole hole in either functional, which is no fresh test. Half a hole does as well on the oxides, but gives no separate first peak in the hydroxide. The heights weren't checked, and we found no measured spectrum of a film like these or of a defect.", "series": "O K edges: oxygen vacancies in amorphous In–Ga–Zn oxide (In:Ga:Zn = 2:1:3)", "cell": {"name": "cell 7, site 115", "atoms_with_no_defect": "In24 Ga12 Zn36 O90", "side_Å": 12.76, "film's_density_g/cm³": 6.06}, "charge": "+2", "metals_about_the_vacant_site_in_the_perfect_film": "In2Zn", "atoms_within_4_Å_of_the_defect_or_described_below,_by_their_numbers_in_this_cell,_xyz_in_Å": "the vacant site: 0.00 0.00 0.00; Zn 70: 0.33 -1.88 -1.26; In 17: -0.49 1.36 -1.83; O 131: 1.50 -1.83 0.36; O 142: -0.86 -0.68 -2.48; O 95: -2.39 1.10 -1.03; In 1: 2.68 -0.18 0.91; O 76: 1.62 1.27 -2.11; In 19: -2.86 0.54 0.92; O 88: -0.12 3.04 -0.51; In 4: -0.12 -0.52 3.15; O 79: -2.95 -1.49 0.07; O 101: -2.07 -0.24 2.64; O 112: 2.59 1.93 0.95; Ga 30: 1.23 3.12 0.75; O 110: -0.50 -2.62 2.18; Zn 52: -2.76 -0.89 -1.87; O 125: 1.66 -1.57 -2.61; O 106: 1.96 -0.21 2.92; O 89: -0.73 -3.41 -0.90; Zn 49: -1.83 -3.08 0.63; O 118: -2.30 2.44 1.60; Ga 32: 1.11 -3.23 1.52; Zn 67: 2.92 -0.12 -2.56; O 82: 3.84 -0.19 -0.84", "O": "atom 142", "is": "the most changed O within 4 Å", "neighbours_(and_how_many_O_each_metal_has)": "Zn at 1.98 Å (4 O), Zn at 2.00 Å (5 O), Zn at 2.08 Å (4 O), In at 2.18 Å (5 O)", "from_the_defect_Å": 2.71, "in_the_perfect_film": "Zn at 1.94 Å (4 O), Zn at 2.00 Å (5 O), Zn at 2.04 Å (4 O), Zn at 2.17 Å (5 O)", "moved_from_there_Å": 0.65, "initial-state_shift_in_r²SCAN_eV": 0.05, "of_which_the_change_from_the_perfect_film_eV": 0.31, "absorption_in_the_perfect_film": {"cross-section_in_Mb_at_every_0.5_eV_from_528_eV": {"r²SCAN, whole hole": "0.00 0.00 0.00 0.00 0.01 0.03 0.08 0.17 0.30 0.51 0.77 0.90 1.02 1.12 1.14 0.98 0.83 0.75 0.66 0.65 0.68 0.62 0.49 0.42 0.42 0.45 0.44 0.41 0.38 0.35 0.33 0.34 0.40 0.41 0.38 0.36 0.37 0.40 0.39 0.38 0.40", "r²SCAN, half a hole": "0.00 0.00 0.00 0.01 0.03 0.07 0.13 0.21 0.31 0.49 0.67 0.85 0.98 1.09 1.17 1.18 1.16 1.03 0.89 0.85 0.85 0.75 0.60 0.53 0.54 0.58 0.58 0.55 0.49 0.41 0.38 0.44 0.48 0.44 0.41 0.43 0.46 0.44 0.43 0.44 0.43", "LAK, whole hole": "0.00 0.00 0.00 0.00 0.01 0.03 0.09 0.20 0.34 0.56 0.80 0.90 1.01 1.09 1.07 0.92 0.79 0.71 0.63 0.62 0.66 0.58 0.46 0.40 0.40 0.43 0.42 0.39 0.36 0.34 0.32 0.33 0.40 0.41 0.37 0.35 0.37 0.40 0.39 0.37 0.38"}, "peaks_in_eV_(and_Mb)": {"r²SCAN, whole hole": "534.8 (1.15), 538.0 (0.69), 540.6 (0.45), 544.3 (0.42)", "r²SCAN, half a hole": "535.6 (1.18), 540.8 (0.59), 543.9 (0.48), 546.0 (0.46)", "LAK, whole hole": "534.7 (1.10), 538.0 (0.66), 540.6 (0.44), 544.3 (0.41)"}, "edge_eV": {"r²SCAN, whole hole": 531.82, "r²SCAN, half a hole": 531.74, "LAK, whole hole": 531.7}, "mean_energy_eV": {"r²SCAN, whole hole": 538.37, "r²SCAN, half a hole": 538.54, "LAK, whole hole": 538.31}}, "absorption_with_the_defect": {"cross-section_in_Mb_at_every_0.5_eV_from_528_eV": {"r²SCAN, whole hole": "0.00 0.00 0.00 0.00 0.01 0.04 0.12 0.25 0.43 0.69 0.89 0.88 0.95 0.98 0.88 0.81 0.79 0.69 0.55 0.46 0.41 0.41 0.47 0.57 0.64 0.63 0.58 0.53 0.46 0.42 0.40 0.40 0.43 0.47 0.45 0.40 0.36 0.36 0.36 0.36 0.37", "r²SCAN, half a hole": "0.00 0.00 0.00 0.01 0.04 0.09 0.18 0.29 0.46 0.73 0.85 0.94 1.04 1.00 0.91 0.95 1.04 0.95 0.72 0.56 0.50 0.52 0.59 0.65 0.69 0.71 0.74 0.67 0.57 0.51 0.48 0.49 0.55 0.56 0.48 0.43 0.43 0.43 0.42 0.41 0.40", "LAK, whole hole": "0.00 0.00 0.00 0.00 0.02 0.06 0.15 0.30 0.49 0.76 0.86 0.85 0.92 0.93 0.83 0.76 0.75 0.64 0.51 0.43 0.39 0.39 0.44 0.55 0.61 0.59 0.55 0.52 0.45 0.41 0.39 0.39 0.43 0.48 0.46 0.39 0.35 0.35 0.35 0.36 0.36"}, "peaks_in_eV_(and_Mb)": {"r²SCAN, whole hole": "534.3 (0.98), 540.2 (0.64), 544.6 (0.47)", "r²SCAN, half a hole": "534.1 (1.05), 536.0 (1.04), 540.9 (0.74), 544.3 (0.57)", "LAK, whole hole": "534.3 (0.94), 540.1 (0.61), 544.6 (0.48)"}, "edge_eV": {"r²SCAN, whole hole": 531.49, "r²SCAN, half a hole": 531.31, "LAK, whole hole": 531.35}, "mean_energy_eV": {"r²SCAN, whole hole": 538.5, "r²SCAN, half a hole": 538.6, "LAK, whole hole": 538.44}}, "change_from_the_perfect_film_eV": {"edge": {"r²SCAN, whole hole": -0.33, "r²SCAN, half a hole": -0.43, "LAK, whole hole": -0.35}, "mean energy": {"r²SCAN, whole hole": 0.13, "r²SCAN, half a hole": 0.06, "LAK, whole hole": 0.13}}, "run_times": ["r²SCAN ground state, with core levels and field gradients, in VASP, 2 runs (161 to 162 atoms): 465 to 556 s each on 16 vCPUs (Intel Xeon).", "r²SCAN single point with a core hole, and its absorption at that density, in VASP, 2 runs (161 to 162 atoms): 1,905 to 2,293 s each on 16 vCPUs (AMD EPYC, Intel Xeon).", "r²SCAN single point with half a core hole, and its absorption at that density, in VASP, 2 runs (161 to 162 atoms): 2,260 to 2,431 s each on 16 vCPUs (AMD EPYC, Intel Xeon).", "LAK single point with a core hole, and its absorption at that density, in VASP, 2 runs (161 to 162 atoms): 2,559 to 2,633 s each on 16 vCPUs (AMD EPYC).", "LAK ground state, with core levels and field gradients, in VASP, 2 runs (161 to 162 atoms): 786 to 794 s each on 16 vCPUs (AMD EPYC, Intel Xeon)."]}